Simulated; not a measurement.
{"material": "amorphous Be₀.₆Hf₀.₄O₁.₄ on GaN", "family": "amorphous insulators on GaN and silicon carbide", "design": {"channel": "GaN", "host": "Be", "guest": "Hf", "share": 0.4, "nitrogen": 0}, "what": "one periodic stack of amorphous Be₀.₆Hf₀.₄O₁.₄ and GaN(0001), with two interfaces", "formula": "Be32Ga120Hf21H18N120O83", "method": "Quenched from the melt with the learned potential PET-MAD, and partly relaxed in r²SCAN with the channel's inner planes held. The barriers use this stack's line-up, HSE06 edges for the channel, and dielectric-dependent PBE0 edges for the vibrating glass. The channel is two mirrored halves, whose backs are capped with hydrogen and face each other across a gap.", "check_against_measurements": {"summary": "Barriers for holes were compared with 18 photoemission values from three groups, mostly of simple oxides on GaN. A change of insulator within one group's values was 0.63 eV off, against 1.03 eV for predicting no change, but among the metal oxides alone it was hardly better than predicting no change. Barriers for electrons failed the same check (1.6 eV off, no better than no change), and oxynitrides, the interface's own dipole and the other properties are unchecked.", "properties": {"barrier for holes": {"bar": "missed, with an error in a change of 0.63 eV, where 0.5 was allowed and predicting no change gives 1.03", "least_change_taken_as_resolved": "0.65 eV"}}, "failed": {"barrier for electrons": "an error in a change of 1.63 eV, against a bar of 0.50 and 1.60 for predicting no change"}}, "known_limit": "Against 12 measured cases on GaN and SiC, ten of this method's conduction edges were within about 0.8 eV, as often high as low. MgO's was about 3 eV too low, and that of an oxide of Al and Ti 1.5 eV too high. So a change in the barrier for electrons between insulators was no better than predicting none.", "caveats": ["By our own rule, a cell is partly crystallised if its cations' strongest Bragg peak is over half a perfect crystal's. Glassy ones have 0.15 to 0.4 of it, and some lie between.", "The hybrid's gaps of these glasses can miss those of real films by about 2 eV either way. Silica's is 9.9 eV against a measured 8.9 (Afanas'ev and Stesmans, 2000), and MgO's barriers on GaN are 2.3 eV for holes and 0.1 for electrons, against a measured 1.2 and 2.8 (Supardan and colleagues, 2019)."], "quench_ps": 13.8, "partly_crystallised": false, "strongest_bragg_peak_of_the_cations": 0.123, "barriers_ev": {"electrons": 2.419, "holes": 1.379}, "r2scan_gap_at_one_k_point_ev": 2.254, "largest_force_left_ev_angstrom": 0.08, "structure_from_learned_potential": {"lattice_angstrom": [[9.567, 5.524, 0.0], [-9.567, 5.524, 0.0], [0.0, 0.0, 43.815]], "sites_fractional": [["Ga", 0.007, 0.5002, 0.6399], ["Ga", 0.1723, 0.8335, 0.6395], ["Ga", 0.001, 0.9926, 0.6414], ["Ga", 0.1669, 0.3293, 0.6425], ["Ga", 0.3398, 0.6666, 0.6372], ["Ga", 0.3305, 0.1602, 0.6396], ["Ga", 0.5008, 0.4959, 0.6376], ["Ga", 0.677, 0.8311, 0.6374], ["Ga", 0.511, 0.0036, 0.641], ["Ga", 0.6639, 0.3254, 0.6398], ["Ga", 0.8346, 0.6559, 0.6404], ["Ga", 0.8411, 0.1667, 0.642], ["N", 0.1734, 0.668, 0.6249], ["N", 0.3416, 0.9994, 0.6257], ["N", 0.1638, 0.163, 0.6264], ["N", 0.3324, 0.4959, 0.6251], ["N", 0.5076, 0.8338, 0.6259], ["N", 0.4979, 0.3281, 0.6248], ["N", 0.6707, 0.6602, 0.6251], ["N", 0.8404, 0.0009, 0.6254], ["N", 0.6756, 0.166, 0.6254], ["N", 0.8343, 0.4909, 0.6258], ["N", 0.0005, 0.8252, 0.6257], ["N", 0.0063, 0.3344, 0.6264], ["Ga", 0.1669, 0.6668, 0.5806], ["Ga", 0.3348, 0.0001, 0.5811], ["Ga", 0.1657, 0.1664, 0.5815], ["Ga", 0.3321, 0.4983, 0.5807], ["Ga", 0.5009, 0.8342, 0.5808], ["Ga", 0.4997, 0.3322, 0.5806], ["Ga", 0.6675, 0.6656, 0.5805], ["Ga", 0.8351, 0.0014, 0.5811], ["Ga", 0.6682, 0.1667, 0.5812], ["Ga", 0.8334, 0.4987, 0.5812], ["Ga", 0.9998, 0.8325, 0.5812], ["Ga", 0.0008, 0.3332, 0.5816], ["N", 0.0, 0.5, 0.5665], ["N", 0.1667, 0.8333, 0.5665], ["N", 0.0, 0.0, 0.5665], ["N", 0.1667, 0.3333, 0.5665], ["N", 0.3333, 0.6667, 0.5665], ["N", 0.3333, 0.1667, 0.5665], ["N", 0.5, 0.5, 0.5665], ["N", 0.6667, 0.8333, 0.5665], ["N", 0.5, 0.0, 0.5665], ["N", 0.6667, 0.3333, 0.5665], ["N", 0.8333, 0.6667, 0.5665], ["N", 0.8333, 0.1667, 0.5665], ["Ga", 0.0, 0.5, 0.5218], ["Ga", 0.1667, 0.8333, 0.5218], ["Ga", 0.0, 0.0, 0.5218], ["Ga", 0.1667, 0.3333, 0.5218], ["Ga", 0.3333, 0.6667, 0.5218], ["Ga", 0.3333, 0.1667, 0.5218], ["Ga", 0.5, 0.5, 0.5218], ["Ga", 0.6667, 0.8333, 0.5218], ["Ga", 0.5, 0.0, 0.5218], ["Ga", 0.6667, 0.3333, 0.5218], ["Ga", 0.8333, 0.6667, 0.5218], ["Ga", 0.8333, 0.1667, 0.5218], ["N", 0.1667, 0.6667, 0.5072], ["N", 0.3333, 1.0, 0.5072], ["N", 0.1667, 0.1667, 0.5072], ["N", 0.3333, 0.5, 0.5072], ["N", 0.5, 0.8333, 0.5072], ["N", 0.5, 0.3333, 0.5072], ["N", 0.6667, 0.6667, 0.5072], ["N", 0.8333, 1.0, 0.5072], ["N", 0.6667, 0.1667, 0.5072], ["N", 0.8333, 0.5, 0.5072], ["N", 0.0, 0.8333, 0.5072], ["N", 1.0, 0.3333, 0.5072], ["Ga", 0.1667, 0.6667, 0.4625], ["Ga", 0.3333, 1.0, 0.4625], ["Ga", 0.1667, 0.1667, 0.4625], ["Ga", 0.3333, 0.5, 0.4625], ["Ga", 0.5, 0.8333, 0.4625], ["Ga", 0.5, 0.3333, 0.4625], ["Ga", 0.6667, 0.6667, 0.4625], ["Ga", 0.8333, 1.0, 0.4625], ["Ga", 0.6667, 0.1667, 0.4625], ["Ga", 0.8333, 0.5, 0.4625], ["Ga", 0.0, 0.8333, 0.4625], ["Ga", 1.0, 0.3333, 0.4625], ["N", 0.0, 0.5, 0.4479], ["N", 0.1667, 0.8333, 0.4479], ["N", 0.0, 0.0, 0.4479], ["N", 0.1667, 0.3333, 0.4479], ["N", 0.3333, 0.6667, 0.4479], ["N", 0.3333, 0.1667, 0.4479], ["N", 0.5, 0.5, 0.4479], ["N", 0.6667, 0.8333, 0.4479], ["N", 0.5, 0.0, 0.4479], ["N", 0.6667, 0.3333, 0.4479], ["N", 0.8333, 0.6667, 0.4479], ["N", 0.8333, 0.1667, 0.4479], ["Ga", 0.0, 0.5, 0.4033], ["Ga", 0.1667, 0.8333, 0.4033], ["Ga", 0.0, 0.0, 0.4033], ["Ga", 0.1667, 0.3333, 0.4033], ["Ga", 0.3333, 0.6667, 0.4033], ["Ga", 0.3333, 0.1667, 0.4033], ["Ga", 0.5, 0.5, 0.4033], ["Ga", 0.6667, 0.8333, 0.4033], ["Ga", 0.5, 0.0, 0.4033], ["Ga", 0.6667, 0.3333, 0.4033], ["Ga", 0.8333, 0.6667, 0.4033], ["Ga", 0.8333, 0.1667, 0.4033], ["N", 0.1667, 0.6667, 0.3887], ["N", 0.3333, 1.0, 0.3887], ["N", 0.1667, 0.1667, 0.3887], ["N", 0.3333, 0.5, 0.3887], ["N", 0.5, 0.8333, 0.3887], ["N", 0.5, 0.3333, 0.3887], ["N", 0.6667, 0.6667, 0.3887], ["N", 0.8333, 1.0, 0.3887], ["N", 0.6667, 0.1667, 0.3887], ["N", 0.8333, 0.5, 0.3887], ["N", 0.0, 0.8333, 0.3887], ["N", 1.0, 0.3333, 0.3887], ["H", 0.3333, 1.0, 0.3654], ["H", 0.1667, 0.1667, 0.3654], ["H", 0.3333, 0.5, 0.3654], ["H", 0.5, 0.8333, 0.3654], ["H", 0.6667, 0.6667, 0.3654], ["H", 0.6667, 0.1667, 0.3654], ["H", 0.8333, 0.5, 0.3654], ["H", 0.0, 0.8333, 0.3654], ["H", 1.0, 0.3333, 0.3654], ["Ga", 0.9904, 0.4898, 0.9967], ["Ga", 0.158, 0.8301, 0.0004], ["Ga", 1.0, 0.0039, 0.9962], ["Ga", 0.1714, 0.3347, 0.9991], ["Ga", 0.3324, 0.6637, 0.0002], ["Ga", 0.33, 0.1618, 0.0017], ["Ga", 0.4971, 0.4901, 0.0027], ["Ga", 0.6616, 0.8264, 0.0022], ["Ga", 0.4955, 0.9948, 0.0035], ["Ga", 0.6572, 0.3241, 0.9996], ["Ga", 0.8287, 0.6582, 0.9987], ["Ga", 0.8254, 0.1627, 0.9975], ["N", 0.1584, 0.6596, 0.0124], ["N", 0.3273, 0.9942, 0.016], ["N", 0.1638, 0.1644, 0.0145], ["N", 0.3339, 0.4992, 0.0156], ["N", 0.4965, 0.8287, 0.016], ["N", 0.4952, 0.3241, 0.017], ["N", 0.6653, 0.661, 0.0152], ["N", 0.8307, 0.9986, 0.0125], ["N", 0.6641, 0.1624, 0.0156], ["N", 0.8276, 0.492, 0.0138], ["N", 0.9902, 0.8314, 0.0132], ["N", 0.9982, 0.3283, 0.0121], ["Ga", 0.165, 0.6653, 0.0582], ["Ga", 0.3323, 0.9997, 0.06], ["Ga", 0.166, 0.1663, 0.0588], ["Ga", 0.3333, 0.4999, 0.0596], ["Ga", 0.4995, 0.8325, 0.0601], ["Ga", 0.4999, 0.3319, 0.0603], ["Ga", 0.6671, 0.6658, 0.0595], ["Ga", 0.8343, 0.0008, 0.0581], ["Ga", 0.6674, 0.1669, 0.0595], ["Ga", 0.8328, 0.4989, 0.0585], ["Ga", 0.9979, 0.8335, 0.0583], ["Ga", 0.9998, 0.3326, 0.0579], ["N", 0.0, 0.5, 0.0739], ["N", 0.1667, 0.8333, 0.0739], ["N", 0.0, 0.0, 0.0739], ["N", 0.1667, 0.3333, 0.0739], ["N", 0.3333, 0.6667, 0.0739], ["N", 0.3333, 0.1667, 0.0739], ["N", 0.5, 0.5, 0.0739], ["N", 0.6667, 0.8333, 0.0739], ["N", 0.5, 0.0, 0.0739], ["N", 0.6667, 0.3333, 0.0739], ["N", 0.8333, 0.6667, 0.0739], ["N", 0.8333, 0.1667, 0.0739], ["Ga", 0.0, 0.5, 0.1186], ["Ga", 0.1667, 0.8333, 0.1186], ["Ga", 0.0, 0.0, 0.1186], ["Ga", 0.1667, 0.3333, 0.1186], ["Ga", 0.3333, 0.6667, 0.1186], ["Ga", 0.3333, 0.1667, 0.1186], ["Ga", 0.5, 0.5, 0.1186], ["Ga", 0.6667, 0.8333, 0.1186], ["Ga", 0.5, 0.0, 0.1186], ["Ga", 0.6667, 0.3333, 0.1186], ["Ga", 0.8333, 0.6667, 0.1186], ["Ga", 0.8333, 0.1667, 0.1186], ["N", 0.1667, 0.6667, 0.1332], ["N", 0.3333, 1.0, 0.1332], ["N", 0.1667, 0.1667, 0.1332], ["N", 0.3333, 0.5, 0.1332], ["N", 0.5, 0.8333, 0.1332], ["N", 0.5, 0.3333, 0.1332], ["N", 0.6667, 0.6667, 0.1332], ["N", 0.8333, 1.0, 0.1332], ["N", 0.6667, 0.1667, 0.1332], ["N", 0.8333, 0.5, 0.1332], ["N", 0.0, 0.8333, 0.1332], ["N", 1.0, 0.3333, 0.1332], ["Ga", 0.1667, 0.6667, 0.1778], ["Ga", 0.3333, 1.0, 0.1778], ["Ga", 0.1667, 0.1667, 0.1778], ["Ga", 0.3333, 0.5, 0.1778], ["Ga", 0.5, 0.8333, 0.1778], ["Ga", 0.5, 0.3333, 0.1778], ["Ga", 0.6667, 0.6667, 0.1778], ["Ga", 0.8333, 1.0, 0.1778], ["Ga", 0.6667, 0.1667, 0.1778], ["Ga", 0.8333, 0.5, 0.1778], ["Ga", 0.0, 0.8333, 0.1778], ["Ga", 1.0, 0.3333, 0.1778], ["N", 0.0, 0.5, 0.1924], ["N", 0.1667, 0.8333, 0.1924], ["N", 0.0, 0.0, 0.1924], ["N", 0.1667, 0.3333, 0.1924], ["N", 0.3333, 0.6667, 0.1924], ["N", 0.3333, 0.1667, 0.1924], ["N", 0.5, 0.5, 0.1924], ["N", 0.6667, 0.8333, 0.1924], ["N", 0.5, 0.0, 0.1924], ["N", 0.6667, 0.3333, 0.1924], ["N", 0.8333, 0.6667, 0.1924], ["N", 0.8333, 0.1667, 0.1924], ["Ga", 0.0, 0.5, 0.2371], ["Ga", 0.1667, 0.8333, 0.2371], ["Ga", 0.0, 0.0, 0.2371], ["Ga", 0.1667, 0.3333, 0.2371], ["Ga", 0.3333, 0.6667, 0.2371], ["Ga", 0.3333, 0.1667, 0.2371], ["Ga", 0.5, 0.5, 0.2371], ["Ga", 0.6667, 0.8333, 0.2371], ["Ga", 0.5, 0.0, 0.2371], ["Ga", 0.6667, 0.3333, 0.2371], ["Ga", 0.8333, 0.6667, 0.2371], ["Ga", 0.8333, 0.1667, 0.2371], ["N", 0.1667, 0.6667, 0.2517], ["N", 0.3333, 1.0, 0.2517], ["N", 0.1667, 0.1667, 0.2517], ["N", 0.3333, 0.5, 0.2517], ["N", 0.5, 0.8333, 0.2517], ["N", 0.5, 0.3333, 0.2517], ["N", 0.6667, 0.6667, 0.2517], ["N", 0.8333, 1.0, 0.2517], ["N", 0.6667, 0.1667, 0.2517], ["N", 0.8333, 0.5, 0.2517], ["N", 0.0, 0.8333, 0.2517], ["N", 1.0, 0.3333, 0.2517], ["H", 0.3333, 1.0, 0.275], ["H", 0.1667, 0.1667, 0.275], ["H", 0.3333, 0.5, 0.275], ["H", 0.5, 0.8333, 0.275], ["H", 0.6667, 0.6667, 0.275], ["H", 0.6667, 0.1667, 0.275], ["H", 0.8333, 0.5, 0.275], ["H", 0.0, 0.8333, 0.275], ["H", 1.0, 0.3333, 0.275], ["Be", 0.5002, 0.0921, 0.882], ["Hf", 0.6306, 0.4237, 0.8806], ["Be", 0.6382, 0.0173, 0.8963], ["O", 0.8167, 0.7069, 0.8387], ["Be", 0.3351, 0.9683, 0.7943], ["O", 0.8049, 0.9598, 0.832], ["O", 0.5336, 0.7246, 0.7408], ["O", 0.8105, 0.2091, 0.8426], ["O", 0.3237, 0.714, 0.8659], ["O", 0.6233, 0.4772, 0.7268], ["O", 0.6138, 0.2794, 0.9585], ["O", 0.2926, 0.1416, 0.6813], ["O", 0.5613, 0.0172, 0.6823], ["Be", 0.4848, 0.8257, 0.8741], ["Be", 0.331, 0.0711, 0.7433], ["Be", 0.9657, 0.0563, 0.8294], ["Be", 0.5882, 0.4799, 0.7604], ["O", 0.8064, 0.4449, 0.8489], ["O", 0.4698, 0.4813, 0.6798], ["O", 0.8014, 0.3936, 0.7861], ["Hf", 0.4363, 0.2332, 0.8206], ["O", 0.9325, 0.6955, 0.7932], ["Be", 0.0991, 0.5077, 0.7602], ["O", 0.0536, 0.9735, 0.8239], ["Be", 0.8525, 0.5196, 0.9403], ["O", 0.0886, 0.4187, 0.8368], ["O", 0.5629, 0.7601, 0.8549], ["O", 0.2919, 0.2897, 0.8027], ["Be", 0.4121, 0.646, 0.8431], ["O", 0.2242, 0.8204, 0.7798], ["O", 0.1562, 0.872, 0.9602], ["O", 0.2178, 0.516, 0.9086], ["O", 0.7942, 0.0473, 0.8916], ["O", 0.3978, 0.8538, 0.7259], ["Be", 0.7029, 0.2673, 0.8437], ["Be", 0.6768, 0.8785, 0.9305], ["Hf", 0.4589, 0.3122, 0.7044], ["O", 0.0003, 0.9502, 0.6828], ["O", 0.3357, 0.0146, 0.8286], ["Hf", 0.3225, 0.9757, 0.9372], ["O", 0.9968, 0.9181, 0.883], ["Hf", 0.6534, 0.0119, 0.8192], ["Be", 0.2255, 0.6665, 0.8959], ["O", 0.2963, 0.205, 0.8576], ["O", 0.8846, 0.1838, 0.6824], ["O", 0.0251, 0.668, 0.727], ["O", 0.1916, 0.8528, 0.6816], ["O", 0.9395, 0.4542, 0.9544], ["Be", 0.1628, 0.982, 0.6944], ["O", 0.8232, 0.607, 0.6823], ["O", 0.0581, 0.1668, 0.7325], ["O", 0.5626, 0.2291, 0.8634], ["O", 0.35, 0.4914, 0.8581], ["Be", 0.7369, 0.6092, 0.7108], ["Hf", 0.5722, 0.8591, 0.7062], ["O", 0.4775, 0.1562, 0.7293], ["O", 0.9987, 0.3521, 0.7545], ["O", 0.6041, 0.1882, 0.8145], ["O", 0.2197, 0.3564, 0.9581], ["O", 0.6003, 0.279, 0.6795], ["O", 0.7482, 0.9701, 0.7314], ["O", 0.3104, 0.2885, 0.735], ["O", 0.9454, 0.3032, 0.9037], ["O", 0.5591, 0.3527, 0.7806], ["Hf", 0.178, 0.9668, 0.8575], ["O", 0.0303, 0.0709, 0.9556], ["O", 0.3583, 0.659, 0.6815], ["O", 0.7874, 0.1701, 0.9554], ["O", 0.0681, 0.5406, 0.7923], ["Hf", 0.9783, 0.0524, 0.909], ["Hf", 0.7583, 0.808, 0.867], ["Hf", 0.7461, 0.5257, 0.8088], ["Hf", 0.8806, 0.1813, 0.7266], ["O", 0.8123, 0.6226, 0.956], ["O", 0.3158, 0.0941, 0.7779], ["Be", 0.8914, 0.3064, 0.9372], ["Hf", 0.9386, 0.3251, 0.8008], ["Hf", 0.2179, 0.7047, 0.7068], ["O", 0.5702, 0.4369, 0.8366], ["O", 0.1808, 0.9824, 0.731], ["O", 0.235, 0.6052, 0.744], ["O", 0.8093, 0.4804, 0.906], ["Be", 0.1865, 0.2716, 0.7143], ["O", 0.5302, 0.4629, 0.9628], ["O", 0.5893, 0.1127, 0.9117], ["O", 0.7874, 0.8487, 0.9164], ["O", 0.4856, 0.9813, 0.7832], ["O", 0.1907, 0.1851, 0.911], ["O", 0.0325, 0.1895, 0.8032], ["O", 0.6685, 0.6176, 0.8907], ["Be", 0.0692, 0.4453, 0.8969], ["O", 0.0201, 0.1635, 0.8626], ["O", 0.6084, 0.8461, 0.791], ["Be", 0.3489, 0.5206, 0.8925], ["Hf", 0.7412, 0.8176, 0.7639], ["O", 0.475, 0.3212, 0.9101], ["Be", 0.9685, 0.7888, 0.8237], ["O", 0.5479, 0.9844, 0.8632], ["Be", 0.4907, 0.3119, 0.9473], ["O", 0.6422, 0.7943, 0.9606], ["Be", 0.3276, 0.2066, 0.8949], ["O", 0.4429, 0.5575, 0.9199], ["Be", 0.2004, 0.2066, 0.9468], ["Be", 0.3028, 0.5109, 0.9412], ["O", 0.6675, 0.617, 0.7787], ["Be", 0.9037, 0.5079, 0.878], ["O", 0.3334, 0.1736, 0.9583], ["Be", 0.6279, 0.1481, 0.9462], ["O", 0.2032, 0.3667, 0.6856], ["Hf", 0.161, 0.6318, 0.832], ["O", 0.0912, 0.7691, 0.8419], ["O", 0.3438, 0.6646, 0.8112], ["O", 0.2914, 0.7949, 0.9186], ["Be", 0.9463, 0.5978, 0.6965], ["O", 0.9631, 0.9357, 0.7682], ["O", 0.7057, 0.8274, 0.679], ["Hf", 0.0541, 0.8072, 0.7594], ["O", 0.3472, 0.6566, 0.9589], ["Hf", 0.6315, 0.212, 0.7679], ["Hf", 0.4085, 0.7721, 0.7702], ["Hf", 0.6404, 0.6336, 0.936], ["Be", 0.4101, 0.7796, 0.9349], ["Be", 0.5948, 0.1595, 0.7018], ["O", 0.0393, 0.5488, 0.6809], ["O", 0.0631, 0.5701, 0.8801], ["Hf", 0.1966, 0.3116, 0.8397], ["Be", 0.8885, 0.1913, 0.8731], ["O", 0.3288, 0.0471, 0.8936], ["O", 0.8085, 0.7575, 0.7246], ["O", 0.4871, 0.9924, 0.9612], ["O", 0.7721, 0.1406, 0.782], ["Hf", 0.1464, 0.1395, 0.7711], ["Be", 0.3457, 0.5074, 0.6861], ["O", 0.7191, 0.2172, 0.7264], ["O", 0.5459, 0.8539, 0.912], ["Be", 0.8506, 0.861, 0.6967]]}, "structure_after_r2scan": {"lattice_angstrom": [[9.567, 5.524, 0.0], [-9.567, 5.524, 0.0], [0.0, 0.0, 43.815]], "sites_fractional": [["Ga", 0.0078, 0.5041, 0.6405], ["Ga", 0.1733, 0.8373, 0.6397], ["Ga", 0.002, 0.9966, 0.6415], ["Ga", 0.1677, 0.3326, 0.6426], ["Ga", 0.3403, 0.6704, 0.6376], ["Ga", 0.332, 0.1644, 0.6399], ["Ga", 0.5022, 0.5, 0.6376], ["Ga", 0.678, 0.8348, 0.6382], ["Ga", 0.512, 0.0079, 0.6414], ["Ga", 0.6649, 0.3292, 0.6402], ["Ga", 0.8358, 0.6601, 0.6409], ["Ga", 0.8421, 0.1711, 0.6424], ["N", 0.1743, 0.6715, 0.6251], ["N", 0.3427, 0.0033, 0.6258], ["N", 0.1649, 0.1664, 0.6263], ["N", 0.3335, 0.4997, 0.6251], ["N", 0.509, 0.8376, 0.6263], ["N", 0.4991, 0.332, 0.6249], ["N", 0.6722, 0.6646, 0.6253], ["N", 0.8411, 0.0045, 0.6257], ["N", 0.6765, 0.1699, 0.6256], ["N", 0.8353, 0.495, 0.6261], ["N", 0.0014, 0.829, 0.6259], ["N", 0.0073, 0.3383, 0.6265], ["Ga", 0.1671, 0.6674, 0.5808], ["Ga", 0.3351, 0.0007, 0.5813], ["Ga", 0.1658, 0.1669, 0.5816], ["Ga", 0.3322, 0.4989, 0.5808], ["Ga", 0.5014, 0.8349, 0.5811], ["Ga", 0.4997, 0.3325, 0.5808], ["Ga", 0.668, 0.6663, 0.5807], ["Ga", 0.8355, 0.002, 0.5814], ["Ga", 0.6685, 0.1672, 0.5814], ["Ga", 0.8334, 0.499, 0.5815], ["Ga", 0.9998, 0.8328, 0.5814], ["Ga", 0.0011, 0.3339, 0.5818], ["N", 0.0, 0.5, 0.5665], ["N", 0.1667, 0.8333, 0.5665], ["N", 0.0, 0.0, 0.5665], ["N", 0.1667, 0.3333, 0.5665], ["N", 0.3333, 0.6667, 0.5665], ["N", 0.3333, 0.1667, 0.5665], ["N", 0.5, 0.5, 0.5665], ["N", 0.6667, 0.8333, 0.5665], ["N", 0.5, 0.0, 0.5665], ["N", 0.6667, 0.3333, 0.5665], ["N", 0.8333, 0.6667, 0.5665], ["N", 0.8333, 0.1667, 0.5665], ["Ga", 0.0, 0.5, 0.5218], ["Ga", 0.1667, 0.8333, 0.5218], ["Ga", 0.0, 0.0, 0.5218], ["Ga", 0.1667, 0.3333, 0.5218], ["Ga", 0.3333, 0.6667, 0.5218], ["Ga", 0.3333, 0.1667, 0.5218], ["Ga", 0.5, 0.5, 0.5218], ["Ga", 0.6667, 0.8333, 0.5218], ["Ga", 0.5, 0.0, 0.5218], ["Ga", 0.6667, 0.3333, 0.5218], ["Ga", 0.8333, 0.6667, 0.5218], ["Ga", 0.8333, 0.1667, 0.5218], ["N", 0.1667, 0.6667, 0.5072], ["N", 0.3333, 1.0, 0.5072], ["N", 0.1667, 0.1667, 0.5072], ["N", 0.3333, 0.5, 0.5072], ["N", 0.5, 0.8333, 0.5072], ["N", 0.5, 0.3333, 0.5072], ["N", 0.6667, 0.6667, 0.5072], ["N", 0.8333, 1.0, 0.5072], ["N", 0.6667, 0.1667, 0.5072], ["N", 0.8333, 0.5, 0.5072], ["N", 0.0, 0.8333, 0.5072], ["N", 1.0, 0.3333, 0.5072], ["Ga", 0.1667, 0.6667, 0.4625], ["Ga", 0.3333, 1.0, 0.4625], ["Ga", 0.1667, 0.1667, 0.4625], ["Ga", 0.3333, 0.5, 0.4625], ["Ga", 0.5, 0.8333, 0.4625], ["Ga", 0.5, 0.3333, 0.4625], ["Ga", 0.6667, 0.6667, 0.4625], ["Ga", 0.8333, 1.0, 0.4625], ["Ga", 0.6667, 0.1667, 0.4625], ["Ga", 0.8333, 0.5, 0.4625], ["Ga", 0.0, 0.8333, 0.4625], ["Ga", 1.0, 0.3333, 0.4625], ["N", 0.0, 0.5, 0.4479], ["N", 0.1667, 0.8333, 0.4479], ["N", 0.0, 0.0, 0.4479], ["N", 0.1667, 0.3333, 0.4479], ["N", 0.3333, 0.6667, 0.4479], ["N", 0.3333, 0.1667, 0.4479], ["N", 0.5, 0.5, 0.4479], ["N", 0.6667, 0.8333, 0.4479], ["N", 0.5, 0.0, 0.4479], ["N", 0.6667, 0.3333, 0.4479], ["N", 0.8333, 0.6667, 0.4479], ["N", 0.8333, 0.1667, 0.4479], ["Ga", 0.0, 0.5, 0.4033], ["Ga", 0.1667, 0.8333, 0.4033], ["Ga", 0.0, 0.0, 0.4033], ["Ga", 0.1667, 0.3333, 0.4033], ["Ga", 0.3333, 0.6667, 0.4033], ["Ga", 0.3333, 0.1667, 0.4033], ["Ga", 0.5, 0.5, 0.4033], ["Ga", 0.6667, 0.8333, 0.4033], ["Ga", 0.5, 0.0, 0.4033], ["Ga", 0.6667, 0.3333, 0.4033], ["Ga", 0.8333, 0.6667, 0.4033], ["Ga", 0.8333, 0.1667, 0.4033], ["N", 0.1667, 0.6667, 0.3887], ["N", 0.3333, 1.0, 0.3887], ["N", 0.1667, 0.1667, 0.3887], ["N", 0.3333, 0.5, 0.3887], ["N", 0.5, 0.8333, 0.3887], ["N", 0.5, 0.3333, 0.3887], ["N", 0.6667, 0.6667, 0.3887], ["N", 0.8333, 1.0, 0.3887], ["N", 0.6667, 0.1667, 0.3887], ["N", 0.8333, 0.5, 0.3887], ["N", 0.0, 0.8333, 0.3887], ["N", 1.0, 0.3333, 0.3887], ["H", 0.3333, 1.0, 0.3654], ["H", 0.1667, 0.1667, 0.3654], ["H", 0.3333, 0.5, 0.3654], ["H", 0.5, 0.8333, 0.3654], ["H", 0.6667, 0.6667, 0.3654], ["H", 0.6667, 0.1667, 0.3654], ["H", 0.8333, 0.5, 0.3654], ["H", 0.0, 0.8333, 0.3654], ["H", 1.0, 0.3333, 0.3654], ["Ga", 0.9912, 0.4968, 0.9971], ["Ga", 0.1574, 0.8356, 0.0002], ["Ga", 0.9998, 0.0083, 0.9962], ["Ga", 0.1704, 0.3395, 0.9992], ["Ga", 0.3314, 0.6674, 0.0004], ["Ga", 0.3291, 0.1667, 0.0019], ["Ga", 0.4971, 0.4948, 0.0031], ["Ga", 0.6608, 0.8303, 0.0026], ["Ga", 0.492, 0.9933, 0.0028], ["Ga", 0.6558, 0.3274, 0.0004], ["Ga", 0.8283, 0.6627, 0.9991], ["Ga", 0.8259, 0.1686, 0.9975], ["N", 0.1584, 0.6654, 0.0127], ["N", 0.3275, 0.9992, 0.0157], ["N", 0.1631, 0.1688, 0.0146], ["N", 0.3334, 0.5027, 0.0158], ["N", 0.4959, 0.8307, 0.0166], ["N", 0.4946, 0.3283, 0.0172], ["N", 0.6653, 0.6652, 0.0154], ["N", 0.8303, 0.0033, 0.0124], ["N", 0.6609, 0.1627, 0.0149], ["N", 0.8268, 0.4953, 0.0139], ["N", 0.9895, 0.8355, 0.0136], ["N", 0.9974, 0.3334, 0.0122], ["Ga", 0.165, 0.6662, 0.0582], ["Ga", 0.3325, 0.0002, 0.0597], ["Ga", 0.1659, 0.1668, 0.0589], ["Ga", 0.3332, 0.5002, 0.0596], ["Ga", 0.4992, 0.8326, 0.0602], ["Ga", 0.4996, 0.3323, 0.0604], ["Ga", 0.6673, 0.6664, 0.0596], ["Ga", 0.8342, 0.0015, 0.0581], ["Ga", 0.6665, 0.1664, 0.0592], ["Ga", 0.8327, 0.4995, 0.0586], ["Ga", 0.9979, 0.8342, 0.0584], ["Ga", 0.9998, 0.3335, 0.0579], ["N", 0.0, 0.5, 0.0739], ["N", 0.1667, 0.8333, 0.0739], ["N", 0.0, 0.0, 0.0739], ["N", 0.1667, 0.3333, 0.0739], ["N", 0.3333, 0.6667, 0.0739], ["N", 0.3333, 0.1667, 0.0739], ["N", 0.5, 0.5, 0.0739], ["N", 0.6667, 0.8333, 0.0739], ["N", 0.5, 0.0, 0.0739], ["N", 0.6667, 0.3333, 0.0739], ["N", 0.8333, 0.6667, 0.0739], ["N", 0.8333, 0.1667, 0.0739], ["Ga", 0.0, 0.5, 0.1186], ["Ga", 0.1667, 0.8333, 0.1186], ["Ga", 0.0, 0.0, 0.1186], ["Ga", 0.1667, 0.3333, 0.1186], ["Ga", 0.3333, 0.6667, 0.1186], ["Ga", 0.3333, 0.1667, 0.1186], ["Ga", 0.5, 0.5, 0.1186], ["Ga", 0.6667, 0.8333, 0.1186], ["Ga", 0.5, 0.0, 0.1186], ["Ga", 0.6667, 0.3333, 0.1186], ["Ga", 0.8333, 0.6667, 0.1186], ["Ga", 0.8333, 0.1667, 0.1186], ["N", 0.1667, 0.6667, 0.1332], ["N", 0.3333, 1.0, 0.1332], ["N", 0.1667, 0.1667, 0.1332], ["N", 0.3333, 0.5, 0.1332], ["N", 0.5, 0.8333, 0.1332], ["N", 0.5, 0.3333, 0.1332], ["N", 0.6667, 0.6667, 0.1332], ["N", 0.8333, 1.0, 0.1332], ["N", 0.6667, 0.1667, 0.1332], ["N", 0.8333, 0.5, 0.1332], ["N", 0.0, 0.8333, 0.1332], ["N", 1.0, 0.3333, 0.1332], ["Ga", 0.1667, 0.6667, 0.1778], ["Ga", 0.3333, 1.0, 0.1778], ["Ga", 0.1667, 0.1667, 0.1778], ["Ga", 0.3333, 0.5, 0.1778], ["Ga", 0.5, 0.8333, 0.1778], ["Ga", 0.5, 0.3333, 0.1778], ["Ga", 0.6667, 0.6667, 0.1778], ["Ga", 0.8333, 1.0, 0.1778], ["Ga", 0.6667, 0.1667, 0.1778], ["Ga", 0.8333, 0.5, 0.1778], ["Ga", 0.0, 0.8333, 0.1778], ["Ga", 1.0, 0.3333, 0.1778], ["N", 0.0, 0.5, 0.1924], ["N", 0.1667, 0.8333, 0.1924], ["N", 0.0, 0.0, 0.1924], ["N", 0.1667, 0.3333, 0.1924], ["N", 0.3333, 0.6667, 0.1924], ["N", 0.3333, 0.1667, 0.1924], ["N", 0.5, 0.5, 0.1924], ["N", 0.6667, 0.8333, 0.1924], ["N", 0.5, 0.0, 0.1924], ["N", 0.6667, 0.3333, 0.1924], ["N", 0.8333, 0.6667, 0.1924], ["N", 0.8333, 0.1667, 0.1924], ["Ga", 0.0, 0.5, 0.2371], ["Ga", 0.1667, 0.8333, 0.2371], ["Ga", 0.0, 0.0, 0.2371], ["Ga", 0.1667, 0.3333, 0.2371], ["Ga", 0.3333, 0.6667, 0.2371], ["Ga", 0.3333, 0.1667, 0.2371], ["Ga", 0.5, 0.5, 0.2371], ["Ga", 0.6667, 0.8333, 0.2371], ["Ga", 0.5, 0.0, 0.2371], ["Ga", 0.6667, 0.3333, 0.2371], ["Ga", 0.8333, 0.6667, 0.2371], ["Ga", 0.8333, 0.1667, 0.2371], ["N", 0.1667, 0.6667, 0.2517], ["N", 0.3333, 1.0, 0.2517], ["N", 0.1667, 0.1667, 0.2517], ["N", 0.3333, 0.5, 0.2517], ["N", 0.5, 0.8333, 0.2517], ["N", 0.5, 0.3333, 0.2517], ["N", 0.6667, 0.6667, 0.2517], ["N", 0.8333, 1.0, 0.2517], ["N", 0.6667, 0.1667, 0.2517], ["N", 0.8333, 0.5, 0.2517], ["N", 0.0, 0.8333, 0.2517], ["N", 1.0, 0.3333, 0.2517], ["H", 0.3333, 1.0, 0.275], ["H", 0.1667, 0.1667, 0.275], ["H", 0.3333, 0.5, 0.275], ["H", 0.5, 0.8333, 0.275], ["H", 0.6667, 0.6667, 0.275], ["H", 0.6667, 0.1667, 0.275], ["H", 0.8333, 0.5, 0.275], ["H", 0.0, 0.8333, 0.275], ["H", 1.0, 0.3333, 0.275], ["Be", 0.4997, 0.1039, 0.8827], ["Hf", 0.6307, 0.4364, 0.8808], ["Be", 0.6376, 0.0277, 0.8971], ["O", 0.8172, 0.7213, 0.8388], ["Be", 0.3337, 0.9819, 0.7946], ["O", 0.8053, 0.9742, 0.8322], ["O", 0.5361, 0.7373, 0.7416], ["O", 0.8106, 0.2232, 0.8432], ["O", 0.3238, 0.727, 0.8666], ["O", 0.6248, 0.4895, 0.7272], ["O", 0.6079, 0.2822, 0.9595], ["O", 0.2954, 0.1491, 0.6814], ["O", 0.5625, 0.0253, 0.6827], ["Be", 0.4843, 0.8376, 0.8754], ["Be", 0.3296, 0.0823, 0.7437], ["Be", 0.9662, 0.0718, 0.8303], ["Be", 0.5879, 0.4919, 0.7607], ["O", 0.8078, 0.4592, 0.8494], ["O", 0.4714, 0.4896, 0.6796], ["O", 0.8016, 0.4073, 0.7866], ["Hf", 0.4367, 0.2472, 0.821], ["O", 0.9339, 0.7105, 0.7936], ["Be", 0.0994, 0.5209, 0.7612], ["O", 0.055, 0.9906, 0.8245], ["Be", 0.8604, 0.5371, 0.9403], ["O", 0.0879, 0.4327, 0.8387], ["O", 0.5628, 0.7737, 0.8556], ["O", 0.2919, 0.3034, 0.8032], ["Be", 0.4122, 0.6607, 0.8437], ["O", 0.2246, 0.8333, 0.7801], ["O", 0.1504, 0.8854, 0.9608], ["O", 0.2179, 0.5281, 0.9084], ["O", 0.794, 0.0611, 0.8919], ["O", 0.3998, 0.8636, 0.7261], ["Be", 0.7032, 0.2811, 0.8443], ["Be", 0.6693, 0.8823, 0.931], ["Hf", 0.4616, 0.3225, 0.7048], ["O", 0.0027, 0.959, 0.683], ["O", 0.3351, 0.0295, 0.8289], ["Hf", 0.3176, 0.9843, 0.9376], ["O", 0.9941, 0.9313, 0.8832], ["Hf", 0.6539, 0.0262, 0.8201], ["Be", 0.2262, 0.6794, 0.8967], ["O", 0.2988, 0.2217, 0.8583], ["O", 0.8847, 0.1917, 0.6829], ["O", 0.0267, 0.6756, 0.7277], ["O", 0.1924, 0.8589, 0.6816], ["O", 0.9461, 0.4706, 0.9545], ["Be", 0.1657, 0.99, 0.6944], ["O", 0.8266, 0.6183, 0.6831], ["O", 0.0601, 0.1818, 0.7337], ["O", 0.5659, 0.2417, 0.8645], ["O", 0.3521, 0.5058, 0.8585], ["Be", 0.7408, 0.6216, 0.7116], ["Hf", 0.5765, 0.8695, 0.7071], ["O", 0.477, 0.1666, 0.7299], ["O", 0.997, 0.3665, 0.7549], ["O", 0.6054, 0.2033, 0.8151], ["O", 0.2172, 0.3659, 0.9581], ["O", 0.6023, 0.2873, 0.6799], ["O", 0.7517, 0.9821, 0.7322], ["O", 0.3134, 0.2995, 0.7347], ["O", 0.9485, 0.3177, 0.9036], ["O", 0.5579, 0.3647, 0.7808], ["Hf", 0.1776, 0.9815, 0.8581], ["O", 0.0289, 0.0818, 0.956], ["O", 0.3575, 0.6639, 0.6817], ["O", 0.7949, 0.1909, 0.9553], ["O", 0.0697, 0.5535, 0.7934], ["Hf", 0.9762, 0.0647, 0.9096], ["Hf", 0.7583, 0.8205, 0.8676], ["Hf", 0.7478, 0.5408, 0.8092], ["Hf", 0.8817, 0.1943, 0.7271], ["O", 0.8132, 0.6328, 0.9565], ["O", 0.3119, 0.1051, 0.7781], ["Be", 0.9054, 0.3265, 0.9374], ["Hf", 0.9384, 0.3393, 0.8017], ["Hf", 0.2208, 0.7131, 0.7074], ["O", 0.5717, 0.4497, 0.837], ["O", 0.1821, 0.9895, 0.7306], ["O", 0.2363, 0.6164, 0.745], ["O", 0.8086, 0.4913, 0.9068], ["Be", 0.1878, 0.2812, 0.7147], ["O", 0.5311, 0.4705, 0.9632], ["O", 0.5874, 0.122, 0.9132], ["O", 0.7846, 0.8603, 0.917], ["O", 0.4848, 0.9962, 0.7836], ["O", 0.1902, 0.1941, 0.9114], ["O", 0.0324, 0.2046, 0.804], ["O", 0.6703, 0.6302, 0.891], ["Be", 0.0715, 0.4584, 0.8951], ["O", 0.0204, 0.1773, 0.863], ["O", 0.6086, 0.8604, 0.7914], ["Be", 0.3505, 0.5345, 0.8929], ["Hf", 0.743, 0.8308, 0.7653], ["O", 0.4763, 0.3326, 0.9107], ["Be", 0.9696, 0.8045, 0.824], ["O", 0.5469, 0.997, 0.8642], ["Be", 0.4881, 0.3205, 0.9476], ["O", 0.6382, 0.799, 0.9612], ["Be", 0.3287, 0.2192, 0.8953], ["O", 0.442, 0.5651, 0.9204], ["Be", 0.1988, 0.2169, 0.947], ["Be", 0.3014, 0.5226, 0.9412], ["O", 0.6661, 0.629, 0.779], ["Be", 0.9037, 0.5216, 0.8787], ["O", 0.3322, 0.1837, 0.9586], ["Be", 0.6517, 0.1846, 0.9439], ["O", 0.2043, 0.3726, 0.6854], ["Hf", 0.1611, 0.6463, 0.8331], ["O", 0.0913, 0.7848, 0.8423], ["O", 0.3446, 0.6803, 0.8119], ["O", 0.2847, 0.8056, 0.9189], ["Be", 0.9493, 0.6068, 0.6971], ["O", 0.9656, 0.9491, 0.769], ["O", 0.7079, 0.8344, 0.6799], ["Hf", 0.0545, 0.8179, 0.7592], ["O", 0.3422, 0.6646, 0.9592], ["Hf", 0.6315, 0.2243, 0.7684], ["Hf", 0.4097, 0.7862, 0.771], ["Hf", 0.6394, 0.6416, 0.9363], ["Be", 0.4094, 0.8071, 0.9394], ["Be", 0.5946, 0.1676, 0.7022], ["O", 0.0404, 0.5562, 0.6812], ["O", 0.0628, 0.5857, 0.8806], ["Hf", 0.1977, 0.326, 0.8404], ["Be", 0.8889, 0.2043, 0.8734], ["O", 0.3304, 0.06, 0.8937], ["O", 0.8137, 0.7695, 0.7258], ["O", 0.4578, 0.9553, 0.9613], ["O", 0.7722, 0.1538, 0.7827], ["Hf", 0.1444, 0.1513, 0.7725], ["Be", 0.3462, 0.5136, 0.6857], ["O", 0.7184, 0.2264, 0.7268], ["O", 0.5435, 0.8661, 0.9126], ["Be", 0.8544, 0.8705, 0.6975]]}, "definitions": "The barrier for holes is the channel's valence edge less the insulator's, and that for electrons is the insulator's conduction edge less the channel's. By our own rule, the glass's valence edge passes over one filled level for every 20 anions, which in oxides usually puts it 0.2 to 0.7 eV under the highest, and with nitrogen can put it further. Its conduction edge passes over up to as many empty levels that are spread over fewer than ten atoms.", "run_times": ["r²SCAN and HSE06 on the channel's crystal (4 atoms): 11 s on 16 vCPUs (Intel Xeon).", "melt, quench and vibrations of the glass with PET-MAD, 6 runs (120 atoms): 1,316 to 4,186 s each on 4 vCPUs (AMD EPYC, Intel Xeon).", "r²SCAN relaxation of the glass in the DFT code, 6 runs (120 atoms): 196 to 1,055 s each on 16 vCPUs (AMD EPYC, Intel Xeon).", "levels of the glass in the DFT code, once with HSE06 and twice with dielectric-dependent PBE0, 6 runs (120 atoms): 458 to 954 s each on 16 vCPUs (AMD EPYC, Intel Xeon).", "melt and quench of the insulator on the channel with PET-MAD, 10 runs (304 atoms): 1,325 to 2,072 s each on 16 vCPUs (AMD EPYC, Intel Xeon).", "r²SCAN relaxation of the stack in the DFT code, 10 runs (394 atoms): 424 to 914 s each on 16 vCPUs (AMD EPYC, Intel Xeon)."]}